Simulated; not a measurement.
{"formula": "HgGe2S4", "space_group": "I4/m", "property": "Bader charges", "method": {"name": "r²SCAN+rVV10, with Bader's analysis of the density", "program": "our DFT code", "known_error": "In our tests on over 100 crystals, our DFT code's and VASP's mean charges of an element differed by 0.01 e in the median, and by about 0.3 e at most, in perchlorates, where our DFT code's match a calculation with all the electrons."}, "notes": ["A Bader charge is not an oxidation state: in a salt it's usually smaller, and in an alloy it also counts how the atoms share the space.", "Our own script averages the atoms' charges, and gives any maximum of the density on a bond between two like atoms of a non-metal or metalloid to those atoms.", "The values leave out spin–orbit coupling.", "The remaining notes are on the crystal's structure and ground state.", "The gap in r²SCAN+rVV10 is typically 20 to 30% too narrow, by our tests."], "values": {"mean_charges_e": {"Hg": 0.02, "Ge": 1.43, "S": -0.72}, "mean_basin_volumes_Å3": {"Hg": 40.4, "Ge": 13.0, "S": 30.3}}, "structure": {"cell": {"a": 8.028, "c": 5.815}, "sites": [["Hg", "2a", 0, 0, 0], ["Ge", "4d", 0, 0.5, 0.25], ["S", "8h", 0.1918, 0.4132, 0]], "relaxed_in": "r²SCAN+rVV10", "starting_structure": "a calculated one from the Alexandria database"}, "ground_state": {"method": "r²SCAN+rVV10", "program": "our DFT code", "energy_above_hull_meV_per_atom": 79, "magnetic_order": "none"}, "notes_on_the_results": {"notes": ["The remaining notes are on the crystal's structure and ground state.", "The crystal's strongest bonds, judged by their lengths, formed chains before its relaxation, and now form a three-dimensional network."]}, "run_times": {"this_property": ["Our DFT code, r²SCAN+rVV10 single point with Bader charges (7 atoms, 256 k-points): 25 s on 4 vCPUs (Intel Xeon)."]}}